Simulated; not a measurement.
{"formula": "Ti6Sn2O", "space_group": "P-3m1", "property": "phonon-limited electrical resistivity", "method": {"name": "An attempt at harmonic phonons and their coupling to each spin's electrons by linear response in PBEsol, without spin–orbit coupling", "program": "dft", "known_error": "It leaves out magnons and disorder of the spins, and in our tests it gave 0.24 to 0.79 times the measured resistivities of seven magnets that are ordered at 300 K, and Fe's current a polarisation of 21%, against 77% measured in a film (arXiv:2412.20531)."}, "notes": ["It's in PBEsol since we don't run r²SCAN's linear response on magnets."], "caution": "The crystal's structure or ground state is in some doubt; see the notes after the results.", "values": {"resistivity_300K_microohm_cm": null}, "structure": {"cell": {"a": 5.91, "c": 4.783}, "sites": [["Ti", "6i", 0.1644, 0.8356, 0.2615], ["Sn", "2d", "1/3", "2/3", 0.7562], ["O", "1a", 0, 0, 0]], "relaxed_in": "r²SCAN", "starting_structure": "a guess, made by putting other elements into another crystal's structure, and relaxing or resizing it with learned potentials"}, "ground_state": {"method": "r²SCAN", "program": "dft", "energy_above_hull_meV_per_atom": 0, "magnetic_order": "antiferromagnetic", "kind_of_order_is_decided_in_this_method": false}, "notes_on_the_results": {"notes": ["No value is given. PBEsol loses its moments, so the response would be of another state than the ground state's. Either state may be the real one.", "The remaining notes are on the crystal's structure and ground state.", "The magnetic order is undecided, since the lowest states are too close to rank with confidence. Only some starts reach its moments, and DFT often gives such a metal moments that the real one lacks, so this one's may not be real."]}, "run_times": {"this_property": ["PBEsol single point, 2 runs (18 atoms): 10 s (36 k-points, spin-polarised) and 28 s (450 k-points) on 4 vCPUs (Intel Xeon).", "PBEsol single point (18 atoms, 450 k-points, spin-polarised): 26 s on 16 vCPUs (Intel Xeon).", "PBEsol relaxation (18 atoms, 196 k-points, 5 steps): 13 s on 16 vCPUs (Intel Xeon).", "Together these used 13 vCPU-minutes."]}}